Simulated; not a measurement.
{"formula": "Nb4V3Mo4", "space_group": "C2/m", "property": "plasma frequency and Fermi velocity", "method": {"name": "r²SCAN", "program": "The DFT code and BoltzTraP2 26.3.1", "known_error": "In our tests on 28 metals, its plasma frequencies missed the measured ones by 13% in the median and were mostly too high, most of all in the magnets Fe and FeSn, at 1.7 and 2.6 times the measured."}, "notes": ["BoltzTraP2 interpolated the bands from 15404 irreducible k-points. The sums over the Fermi surface are at 300 K, without spin–orbit coupling. The plasma frequency is Drude's, unscreened. All electrons are taken to have one mean free path λ, which isn't calculated. Correlations that make electrons heavier are left out."], "values": {"plasma_frequency_eV": 5.76, "rms_fermi_velocity_1e5_m_per_s": 4.68, "resistivity_times_mean_free_path_1e-16_ohm_m2": 7.6, "lowest_plasma_frequency_eV": 5.29, "highest_plasma_frequency_eV": 6.43, "resistivity_times_mean_free_path_along_best_axis_1e-16_ohm_m2": 6.31, "resistivity_times_mean_free_path_along_worst_axis_1e-16_ohm_m2": 8.49}, "structure": {"cell": {"a": 28.219, "b": 4.393, "c": 2.811, "beta": 94.21}, "sites": [["Nb", "4i", 0.0888, 0, 0.7214], ["Nb", "4i", 0.2751, 0, 0.1923], ["V", "2a", 0, 0, 0], ["V", "4i", 0.3658, 0, 0.8883], ["Mo", "4i", 0.1788, 0, 0.4562], ["Mo", "4i", 0.4558, 0, 0.6354]], "relaxed_in": "r²SCAN", "starting_structure": "a calculated one from the Alexandria database"}, "ground_state": {"method": "r²SCAN", "program": "dft", "energy_above_hull_meV_per_atom": 70, "magnetic_order": "none"}, "notes_on_the_results": {"notes": ["The plasma frequency is 6.43 eV at 8° from c, 5.49 at 8° from the normal to the bc plane and 5.29 along b, with a root mean square of 5.76. On their own k-mesh, these sums have 0.91 states per eV and atom at the Fermi level.", "The resistivity times λ is 6.31 × 10⁻¹⁶ Ω m² at 7° from c, 8.46 at 7° from the normal to the bc plane and 8.49 along b, with a harmonic mean of 7.60."]}, "run_times": {"this_property": ["r²SCAN single point with band energies, 30 runs (11 atoms, 240 k-points): from 10 s (bands at 124 k-points) to 82 s (bands at 1,185 k-points) on 16 vCPUs, summing to 17 min.", "BoltzTraP2, band interpolation and Boltzmann transport, 4 runs (11 atoms, 12 bands): from 7 s (124 irreducible k-points) to 47 s (2,621 irreducible k-points) on 4 vCPUs (Intel Xeon), summing to 72 s.", "BoltzTraP2, band interpolation and Boltzmann transport, 2 runs (11 atoms, 12 bands): 2.8 min (7,046 irreducible k-points) and 13 min (15,404 irreducible k-points) on 32 vCPUs (AMD EPYC).", "Together these used 13 vCPU-hours."]}}